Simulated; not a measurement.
{"layers_of": "Br", "formula": "Br", "series": "Only the coverage changes.", "face": "ScSi(010)", "about": "Part of a network of reactions for the thermal atomic layer deposition of ScSi on itself. The slab was cut from the crystal at rev-vdW-DF2's lattice (a = 3.975, b = 9.870, c = 3.658 Å), and is 7.6 Å thick, with its lowest 50% of atoms held and Sc and Si outermost. In rev-vdW-DF2 it had the lowest surface energy of 26 endings of 9 low-index faces that aren't polar, each in its smallest cell, at chemical potentials midway between those of the film's equilibria with its two neighbouring solids. In rev-vdW-DF2's tests of this slab with Cl, CO and an adatom, a finer k-mesh than the energies' moved an energy of adsorption by up to 0.01 eV (0.6%), a wider cell (where the site was the same) by 0.007 eV (0.3%), and more held layers by 0.02 eV (1.1%), where the percentages are of those energies' mean size. Its low work function can bring the program's warning of density in the vacuum, but 7.5 Å more vacuum moved the energies of HN(CH₃)₂, CH₃ and Br by at most 0.001 eV (0.1% of their binding).", "method": "Plane-wave PAW DFT in our DFT code. rev-vdW-DF2 made the structures and vibrations, from starts that learned potentials proposed, and r²SCAN+rVV10, optB88-vdW and RPBE are single points on those structures. optB88-vdW is close kin to rev-vdW-DF2, so their agreement shows little. RPBE has no dispersion, so it binds large fragments too weakly, to the slab and to each other. A star marks what is adsorbed. Energies are electronic, with no zero-point energy unless they say so. PET-MAD ran with D3 dispersion. The slab is Sc32Si32, with its lowest 32 atoms held, in a cell of 1.16 nm² by 22.5 Å, with a dipole correction. Its k-mesh is 2×2 shifted for structures and 3×3 for energies, which are extrapolated from a Gaussian smearing of 0.2 eV. Each energy had a search for lower electronic states. rev-vdW-DF2's also tested for a magnet, and the other methods have spin only where it found one. Each layer is the lowest that was found with every copy whole and touching the slab, and with no atom of the slab over about 1.8 Å from its site. It has to repeat with the cell, so an order that doesn't fit is missed. Copies may not come within bonding distance, of about 1.25 single bonds, except by metal, Si or B atoms, or as bare P. Nothing here tests a layer against breaking up, or against a compound of the film.", "known_errors": ["Against 9 binding energies of H, O and small molecules on Ru, Rh and Ir, derived from measurements, the mean absolute error was 0.33 eV (29% of the mean size) in rev-vdW-DF2, 0.49 (43%) in r²SCAN+rVV10, 0.33 (29%) in optB88-vdW and 0.29 (25%) in RPBE. In rev-vdW-DF2, all of them were too strong. RPBE's error is mostly that of NH₃ and two alkanes, which it binds too weakly or not at all. In rev-vdW-DF2, 7 differences between them of over 0.2 eV (0.61 on average) were 25% off, and 100% had the right sign. So rev-vdW-DF2 missed our pass mark (0.2 eV and 25%, with differences under 50% off and 85% right in sign). Trends between faces are barely tested. No measured case had a halogen, a precursor or a large ligand, or was on Mo or a compound.", "Against the 7 densest layers seen in vacuum on Ru and Rh, the mean absolute error was 0.10 of a layer (17% of the mean size) in rev-vdW-DF2, 0.14 (23%) in r²SCAN+rVV10, 0.10 (17%) in optB88-vdW and 0.08 (14%) in RPBE. Ours end where one more molecule binds by under 30 kT, partly at assumed temperatures, and Cl's and Br's were 56% and 31% too dense in rev-vdW-DF2, though slow sticking may limit the measured ones. Against 2 measured falls of binding with coverage on Ru, the mean absolute error was 0.18 eV (41% of the mean size) in rev-vdW-DF2, 0.15 (34%) in r²SCAN+rVV10, 0.18 (40%) in optB88-vdW and 0.07 (16%) in RPBE. So rev-vdW-DF2 met our pass mark (20% in the layers, and 0.2 eV and 50% in the falls). No measured case was of a large ligand, or on Mo or a compound.", "For 42 random fragments and faces, a search twice as long from another seed differed by 0.010 eV a copy on average over 216 counts (4% of their mean change with coverage), and 0.24 at worst, where no atom of the slab had moved by over 0.8 Å. Where one had, it was 0.037 eV a copy on average over 69 counts (11% of their mean change with coverage), and 0.23 at worst.", "In 54 random cases with no spin in the narrower cells, VASP's r²SCAN+rVV10 gave the changes in a copy's mean energy with coverage within 0.011 eV of this program's on average (2.4% of their mean size), and 0.05 eV at worst."], "search": "At each count the learned potential PET-MAD began 64 to 80 relaxations, of ordered and random arrangements and of changes to the lowest. Another learned potential also ranked the lowest, with short anneals. DFT relaxed up to 4 of each count, and a lower one may exist.", "reaction": "½ Br2(g) → Br*", "how_to_read": "A further copy's energy is the mean for those added since the row before. Structures have z from the clean slab's highest atom. Only the last listed copy vibrates, with everything else still, and it needn't be a typical one.", "clean_face_in_rev-vdW-DF2": {"sides_Å": [[10.8, 0.0], [-0.9, 10.77]], "repeats_of_its_smallest_cell": 8, "work_function_eV": 2.93, "highest_atoms_Å": "Si 6.81 7.40 -2.08; Si 1.41 7.40 -2.08; Si 4.34 4.71 -2.08; Si 7.26 2.02 -2.08; Si 9.74 4.71 -2.08; Si 1.86 2.02 -2.08; Si 3.89 10.10 -2.08; Si 9.29 10.10 -2.08; Si 5.58 6.06 -0.42; Si 0.17 6.06 -0.42; Si 3.10 3.37 -0.42; Si 6.02 0.67 -0.42; Si 8.50 3.37 -0.42; Si 0.62 0.67 -0.42; Si 2.65 8.75 -0.42; Si 8.05 8.75 -0.42; Sc 8.28 6.06 0.00; Sc 2.87 6.06 0.00; Sc 5.80 3.37 0.00; Sc 8.72 0.67 0.00; Sc 0.40 3.37 0.00; Sc 3.32 0.67 0.00; Sc 5.35 8.75 0.00; Sc -0.05 8.75 0.00"}, "layers": [{"copies": 1, "per_nm²": 0.9, "each_further_copy_eV": {"rev-vdW-DF2": -3.12, "r²SCAN+rVV10": -3.36, "optB88-vdW": -3.2, "RPBE": -2.86, "range": "0.50 eV, 16% of their mean size (0.24 eV without RPBE)", "signs": "agree"}, "in_rev-vdW-DF2": {"copies_by_their_bonds": {"Br to 2 Sc": 1}, "bonds_to_the_slab_Å": {"Br–Sc": "2.79"}, "mean_bader_charge_e": -0.74, "work_function_eV": 3.47, "largest_move_of_a_slab_atom_Å": 0.2, "the_last_copy's_wavenumbers_cm-1": "57 58 129", "structure_Å": "Br 4.56 2.02 2.36"}}, {"copies": 3, "per_nm²": 2.6, "each_further_copy_eV": {"rev-vdW-DF2": -3.03, "r²SCAN+rVV10": -3.26, "optB88-vdW": -3.11, "RPBE": -2.69, "range": "0.57 eV, 19% of their mean size (0.23 eV without RPBE)", "signs": "agree"}, "mean_of_all_copies_eV": {"rev-vdW-DF2": -3.06, "r²SCAN+rVV10": -3.29, "optB88-vdW": -3.14, "RPBE": -2.74}, "in_rev-vdW-DF2": {"copies_by_their_bonds": {"Br to 2 Sc": 3}, "bonds_to_the_slab_Å": {"Br–Sc": "2.73 to 2.75"}, "to_the_nearest_other_copy_Å": "4.02", "mean_bader_charge_e": -0.7, "work_function_eV": 4.33, "largest_move_of_a_slab_atom_Å": 0.21, "the_last_copy's_wavenumbers_cm-1": "61 64 137", "structure_Å": "Br 4.11 7.40 2.31; Br 1.15 10.12 2.33; Br 7.07 4.68 2.33"}}, {"copies": 4, "per_nm²": 3.4, "each_further_copy_eV": {"rev-vdW-DF2": -3.02, "r²SCAN+rVV10": -3.24, "optB88-vdW": -3.11, "RPBE": -2.6, "range": "0.64 eV, 21% of their mean size (0.22 eV without RPBE)", "signs": "agree"}, "mean_of_all_copies_eV": {"rev-vdW-DF2": -3.05, "r²SCAN+rVV10": -3.28, "optB88-vdW": -3.13, "RPBE": -2.71}, "in_rev-vdW-DF2": {"copies_by_their_bonds": {"Br to 2 Sc": 4}, "bonds_to_the_slab_Å": {"Br–Sc": "2.72 to 2.73"}, "to_the_nearest_other_copy_Å": "3.97 to 3.98", "mean_bader_charge_e": -0.68, "work_function_eV": 4.62, "largest_move_of_a_slab_atom_Å": 0.22, "the_last_copy's_wavenumbers_cm-1": "67 69 142", "structure_Å": "Br 4.11 7.40 2.31; Br 9.96 2.02 2.31; Br 1.19 10.09 2.31; Br 7.03 4.71 2.31"}}, {"copies": 6, "per_nm²": 5.2, "each_further_copy_eV": {"rev-vdW-DF2": -2.56, "r²SCAN+rVV10": -2.73, "optB88-vdW": -2.66, "RPBE": -2.12, "range": "0.61 eV, 24% of their mean size (0.17 eV without RPBE)", "signs": "agree"}, "mean_of_all_copies_eV": {"rev-vdW-DF2": -2.89, "r²SCAN+rVV10": -3.1, "optB88-vdW": -2.98, "RPBE": -2.51}, "in_rev-vdW-DF2": {"copies_by_their_bonds": {"Br to 2 Sc": 6}, "bonds_to_the_slab_Å": {"Br–Sc": "2.61 to 2.85"}, "to_the_nearest_other_copy_Å": "3.87", "mean_bader_charge_e": -0.65, "work_function_eV": 5.28, "largest_move_of_a_slab_atom_Å": 0.38, "the_last_copy's_wavenumbers_cm-1": "56 90 142", "structure_Å": "Br 3.97 7.23 2.35; Br 10.11 2.17 2.35; Br 1.03 9.94 2.35; Br 7.17 4.88 2.35; Br 4.53 2.04 2.39; Br 6.61 10.07 2.39"}}, {"copies": 7, "per_nm²": 6.0, "each_further_copy_eV": {"rev-vdW-DF2": -2.34, "r²SCAN+rVV10": -2.5, "optB88-vdW": -2.43, "RPBE": -1.79, "range": "0.71 eV, 31% of their mean size (0.16 eV without RPBE)", "signs": "agree"}, "mean_of_all_copies_eV": {"rev-vdW-DF2": -2.81, "r²SCAN+rVV10": -3.01, "optB88-vdW": -2.9, "RPBE": -2.41}, "in_rev-vdW-DF2": {"copies_by_their_bonds": {"Br to 2 Sc": 7}, "bonds_to_the_slab_Å": {"Br–Sc": "2.61 to 2.84"}, "to_the_nearest_other_copy_Å": "3.66 to 3.87", "mean_bader_charge_e": -0.63, "work_function_eV": 5.49, "largest_move_of_a_slab_atom_Å": 0.39, "the_last_copy's_wavenumbers_cm-1": "60 106 145", "structure_Å": "Br 7.18 4.87 2.36; Br 1.04 9.94 2.36; Br 1.60 4.74 2.38; Br 4.11 7.40 2.36; Br 6.62 10.07 2.38; Br 4.56 2.02 2.38; Br 9.96 2.02 2.36"}}, {"copies": 8, "per_nm²": 6.9, "each_further_copy_eV": {"rev-vdW-DF2": -2.35, "r²SCAN+rVV10": -2.53, "optB88-vdW": -2.44, "RPBE": -1.75, "range": "0.78 eV, 34% of their mean size (0.18 eV without RPBE)", "signs": "agree"}, "mean_of_all_copies_eV": {"rev-vdW-DF2": -2.75, "r²SCAN+rVV10": -2.95, "optB88-vdW": -2.84, "RPBE": -2.33}, "in_rev-vdW-DF2": {"copies_by_their_bonds": {"Br to 2 Sc": 8}, "bonds_to_the_slab_Å": {"Br–Sc": "2.69"}, "to_the_nearest_other_copy_Å": "3.66", "mean_bader_charge_e": -0.62, "work_function_eV": 5.64, "largest_move_of_a_slab_atom_Å": 0.4, "the_last_copy's_wavenumbers_cm-1": "60 106 146", "structure_Å": "Br 7.04 4.71 2.37; Br 1.19 10.09 2.37; Br 1.63 4.71 2.37; Br 4.11 7.40 2.37; Br 6.59 10.09 2.37; Br 4.56 2.02 2.37; Br 9.96 2.02 2.37; Br 9.51 7.40 2.37"}}, {"copies": 9, "per_nm²": 7.7, "each_further_copy_eV": {"rev-vdW-DF2": -0.63, "r²SCAN+rVV10": -0.71, "optB88-vdW": -0.66, "RPBE": 0.16, "range": "0.87 eV, 161% of their mean size (0.08 eV without RPBE)", "signs": "differ, but only by RPBE's"}, "mean_of_all_copies_eV": {"rev-vdW-DF2": -2.52, "r²SCAN+rVV10": -2.7, "optB88-vdW": -2.6, "RPBE": -2.05}, "in_rev-vdW-DF2": {"copies_by_their_bonds": {"Br to 2 Sc": 9}, "bonds_to_the_slab_Å": {"Br–Sc": "2.62 to 2.80"}, "to_the_nearest_other_copy_Å": "3.27 to 3.53", "mean_bader_charge_e": -0.6, "work_function_eV": 5.69, "largest_move_of_a_slab_atom_Å": 0.59, "the_last_copy's_wavenumbers_cm-1": "105 131 161", "structure_Å": "Br 10.19 1.47 2.38; Br 6.48 4.89 2.38; Br 9.29 7.95 2.38; Br 6.44 10.16 2.34; Br 4.04 7.54 2.34; Br 4.63 1.88 2.34; Br 1.33 10.03 2.34; Br 2.20 4.53 2.38; Br 9.74 4.71 2.36"}}, {"copies": 10, "per_nm²": 8.6, "each_further_copy_eV": {"rev-vdW-DF2": -0.62, "r²SCAN+rVV10": -0.71, "optB88-vdW": -0.66, "RPBE": 0.2, "range": "0.91 eV, 166% of their mean size (0.09 eV without RPBE)", "signs": "differ, but only by RPBE's"}, "mean_of_all_copies_eV": {"rev-vdW-DF2": -2.33, "r²SCAN+rVV10": -2.5, "optB88-vdW": -2.41, "RPBE": -1.83}, "in_rev-vdW-DF2": {"copies_by_their_bonds": {"Br to 2 Sc": 10}, "bonds_to_the_slab_Å": {"Br–Sc": "2.59 to 2.78"}, "to_the_nearest_other_copy_Å": "3.23 to 3.40", "mean_bader_charge_e": -0.58, "work_function_eV": 5.71, "largest_move_of_a_slab_atom_Å": 0.59, "the_last_copy's_wavenumbers_cm-1": "99 125 148", "structure_Å": "Br 3.80 10.00 2.32; Br 1.67 4.27 2.39; Br 7.25 4.52 2.30; Br 1.49 7.49 2.32; Br 4.74 6.82 2.38; Br 7.03 10.10 2.39; Br 9.07 7.40 2.39; Br 0.55 10.68 2.38; Br 4.53 2.46 2.39; Br 9.75 2.21 2.30"}}, {"copies": 11, "per_nm²": 9.5, "each_further_copy_eV": {"rev-vdW-DF2": 0.05, "r²SCAN+rVV10": 0.01, "optB88-vdW": 0.05, "RPBE": 0.94, "range": "0.93 eV, 354% of their mean size (0.04 eV without RPBE)", "signs": "too near zero to tell"}, "mean_of_all_copies_eV": {"rev-vdW-DF2": -2.11, "r²SCAN+rVV10": -2.27, "optB88-vdW": -2.18, "RPBE": -1.57}, "in_rev-vdW-DF2": {"copies_by_their_bonds": {"Br to 2 Sc": 11}, "bonds_to_the_slab_Å": {"Br–Sc": "2.50 to 2.85"}, "to_the_nearest_other_copy_Å": "3.07 to 3.30", "mean_bader_charge_e": -0.55, "work_function_eV": 5.62, "largest_move_of_a_slab_atom_Å": 0.64, "the_last_copy's_wavenumbers_cm-1": "107 114 143", "structure_Å": "Br 2.27 2.05 2.29; Br 4.11 7.40 2.54; Br 6.85 1.99 2.29; Br 7.40 5.10 2.37; Br 0.83 9.70 2.37; Br 1.14 5.17 2.42; Br 4.34 4.30 2.28; Br 9.51 7.40 2.23; Br 9.96 2.02 2.54; Br 3.88 10.50 2.29; Br 7.98 -1.13 2.42"}}, {"copies": 12, "per_nm²": 10.3, "mean_of_all_copies_eV": {"rev-vdW-DF2": -1.95, "r²SCAN+rVV10": -2.12, "optB88-vdW": -2.03, "RPBE": -1.39}, "in_rev-vdW-DF2": {"copies_by_their_bonds": {"Br to 2 Sc": 12}, "bonds_to_the_slab_Å": {"Br–Sc": "2.53 to 2.83"}, "to_the_nearest_other_copy_Å": "3.05 to 3.21", "mean_bader_charge_e": -0.55, "work_function_eV": 5.55, "largest_move_of_a_slab_atom_Å": 1.12, "the_last_copy's_wavenumbers_cm-1": "107 125 158", "structure_Å": "Br 3.62 7.55 2.65; Br 1.45 5.19 2.65; Br 9.25 4.47 2.01; Br 4.09 10.60 2.01; Br 9.74 7.60 2.29; Br 1.01 9.85 2.29; Br 10.23 1.48 2.69; Br 7.15 9.87 2.69; Br 4.56 4.50 1.94; Br 2.59 2.12 2.53; Br 6.77 6.66 2.53; Br 6.96 2.29 2.39"}}], "denser_layers": "With 13 copies PET-MAD's relaxations left no such layer: one of the slab's atoms left its site (24 starts); two copies came within bonding distance (8 starts). DFT didn't try that count. So the last row is where the search ended, and a real layer may saturate before or after it.", "lower_structures": ["In rev-vdW-DF2, with 11 in the cell, a start in which one of the slab's atoms left its site ended 0.79 eV a cell lower, so that layer is at best metastable.", "In rev-vdW-DF2, with 12 in the cell, a start in which one of the slab's atoms left its site ended 1.92 eV a cell lower, so that layer is at best metastable."], "whether_the_methods_agree_on_further_copies": {"margin_eV": 0.05, "on_each_member's_sign": {"agree": 6, "disagree": 2, "too_close_to_tell": 1}, "on_each_pair's_order": {"agree": 33, "disagree": 0, "too_close_to_tell": 3}}, "at_equilibrium": {"about": "Which of these counts, or none, has the lowest free energy under 10 Pa of Br2 as an ideal gas. Every copy is given the last one's harmonic vibrations, or the nearest row's where that copy isn't bound as most are, with modes under 50 cm⁻¹ raised to that. The entropy of their arrangement is left out, so it's rough, and it says nothing of how fast the layer forms, or of whether it reacts instead.", "°C": [200, 300, 400], "copies": {"rev-vdW-DF2": [8, 8, 8], "r²SCAN+rVV10": [8, 8, 8], "optB88-vdW": [8, 8, 8], "RPBE": [8, 8, 8]}, "the_next_lowest_in_rev-vdW-DF2": ["10, at +0.21 eV a cell", "9, at +0.47 eV a cell", "9, at +0.65 eV a cell"]}, "doubts": ["Some of these results are doubtful; see the notes after them."], "notes_on_the_results": {"doubts": ["With 12 in the cell, atoms of the slab move by up to 1.1 Å, which the listed structures don't show. So those energies include a lifting of atoms or a rebuilding of the face, which wasn't searched for itself. They can lie several eV a cell above the lowest, so no further copy's energy is listed between such a row and the next."]}, "run_times": ["a search for a fragment's layers with the learned potential PET-MAD (80 atoms): 1,315 s on 16 vCPUs (Intel Xeon).", "anneals by molecular dynamics, and relaxations with a learned potential, and not DFT, 10 runs (65 to 76 atoms): 23 to 94 s each on one shared H100.", "relaxations with a learned potential, and not DFT, 10 runs (65 to 76 atoms): 1 to 3 s each on one shared H100.", "rev-vdW-DF2 relaxation of a slab in our DFT code, 35 runs (64 to 76 atoms): 22 to 305 s each on 16 vCPUs (AMD EPYC, Intel Xeon).", "rev-vdW-DF2 single point on a slab in our DFT code, with a search for lower electronic states, 12 runs (64 to 76 atoms): 38 to 476 s each on 16 vCPUs (AMD EPYC, Intel Xeon).", "r²SCAN+rVV10 single point on a slab in our DFT code, with a search for lower electronic states, 11 runs (64 to 76 atoms): 74 to 325 s each on 16 vCPUs (AMD EPYC, Intel Xeon).", "optB88-vdW single point on a slab in our DFT code, with a search for lower electronic states, 11 runs (64 to 76 atoms): 29 to 176 s each on 16 vCPUs (AMD EPYC, Intel Xeon).", "RPBE single point on a slab in our DFT code, with a search for lower electronic states, 11 runs (64 to 76 atoms): 19 to 94 s each on 16 vCPUs (AMD EPYC, Intel Xeon).", "rev-vdW-DF2 force constants of an adsorbate by finite differences in our DFT code, 10 runs (65 to 76 atoms): 56 to 235 s each on 16 vCPUs (AMD EPYC, Intel Xeon)."]}